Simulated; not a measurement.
{"property": "adsorption energy", "adsorbate": "NH", "adsorbate_name": "imidogen", "adsorbate_formula": "HN", "surface": "bare anatase TiO₂(101)", "series": ["Adsorption of NHx on bare anatase TiO₂(101), changing the number of H", "Adsorption of NH on bare oxides, changing the oxide"], "definition": "The energy of the slab with one adsorbate, less those of the relaxed clean slab and the free adsorbate, so that a negative one means binding. It has no zero-point, thermal or spin–orbit term.", "method": "Plane-wave PAW DFT, with a dipole correction and Gaussian smearing of 0.01 eV, extrapolated to none. r²SCAN+rVV10 relaxed the slabs at a cutoff of 570 eV with the Γ point. rev-vdW-DF2, RPBE-D3, HSE06-D3 and ωB97M-V are self-consistent single points on those structures, at 510 eV (570 for ωB97M-V). D3 is the dftd3 library's, with zero damping for RPBE and Becke–Johnson damping for HSE06. The free adsorbate is in a box, at Γ. The DFT code's cutoffs are the middle of a smooth edge, and its single points have its search for lower electronic states. The slab's runs have no spin, and that with the adsorbate was tested for a magnetic state.", "slab": "The slab was cut from the bulk crystal, with 4 corrugated layers, of which the lowest is held. Its back is bare and relaxed. Its cell has 96 O and 48 Ti, and one adsorbate on one side, which is 0.86 per nm².", "search": "The learned potential PET-MAD with D3 proposed poses from 80 starts and 24 further moves. DFT took a few steps in 20 trials, starting with 0 or 2 unpaired electrons, and went on to relax 2. The search was for the whole molecule, and didn't look for its reactions, whose products may lie much lower. Starts were put in contact, so a barrier may lie between the gas and a structure here.", "known_errors": "Against 25 measured energies of small molecules on bare MgO, TiO₂ and ZnO, r²SCAN+rVV10 passed our check. It missed them by 0.12 eV on average (20% of their mean), always binding too strongly, and changes between like cases by 0.08 eV (23%). The other methods' errors in the energies were 9% in rev-vdW-DF2, 17% in RPBE-D3, 24% in HSE06-D3 and 19% in ωB97M-V. None of those adsorbates was a radical or a reactive fragment, so this case counts as unchecked. In 76 adsorptions of molecules on silicon and, less often, its oxide and nitride, mostly weak ones, the mean differences from our values corrected to CCSD(T) were 8% (0.05 eV) for r²SCAN+rVV10, 10% for rev-vdW-DF2, 12% for ωB97M-V, 15% for RPBE-D3 and 17% for HSE06-D3. In 70 random cases, two searches that were at least as thorough as this one differed by over 0.05 eV in five (by up to 1.2 eV, or about 50%), and in a sixth only one of them found a minimum with the molecule whole. So a lower structure is missed in a few per cent or more. In 25 cases, 1.3 to 2 times the area moved the energy by 0.02 eV on average (1%), and 0.19 at most. In 27 cases on nine crystalline faces, a slab half as thick again moved it by 0.01 eV on average (1%) and 0.08 at most, but on rutile TiO₂(110) the thickness moved it by up to 0.3 eV (12%).", "adsorption_energy_eV": {"r²SCAN+rVV10": -1.84, "rev-vdW-DF2": -2.08, "RPBE-D3": -1.85, "HSE06-D3": -1.92, "ωB97M-V": -1.8}, "agreement": "The 5 functionals agree on the sign. They span 0.28 eV, or 15% of r²SCAN+rVV10's value.", "in_r²SCAN+rVV10": {"geometry": {"about": "A bond here is a distance within 0.4 Å of the sum of two covalent radii, or 0.3 Å with H.", "binding": "Its N is bonded to 1 O and 2 Ti of the surface. Within the slab 1 Ti–O bond opened.", "bonds_to_the_surface": {"adsorbate N to surface Ti (which had bonds to 6 O)": {"ang": [2.02], "bond_index_ICOBI": [0.69]}, "adsorbate N to surface Ti (which had bonds to 5 O)": {"ang": [2.15], "bond_index_ICOBI": [0.4]}, "adsorbate N to surface O (which had bonds to 2 Ti)": {"ang": [1.4], "bond_index_ICOBI": [1.02]}}, "height_of_its_lowest_N_over_the_outermost_O_ang": 0.09, "its_most_changed_bonds_free_and_adsorbed_ang": {"N–H": [[1.04, 1.023]]}, "largest_move_in_the_slab_but_for_H_ang": {"O": 1.19}, "shortest_distance_to_its_periodic_images_ang": 10.23}, "parts_of_the_energy_eV": {"straining_the_slab": 2.62, "straining_the_adsorbate": 0.01, "joining_the_two_in_those_shapes": -4.47}, "rVV10's_term_within_the_whole_eV": -0.12, "bader_charges_e": {"net_on_the_adsorbate's_atoms": -0.28, "at_its_closest_bonds_before_and_after": {"surface Ti (which had bonds to 6 O)": [2.33, 2.31], "surface Ti (which had bonds to 5 O)": [2.29, 2.24], "adsorbate N": [-0.32, -0.69], "surface O (which had bonds to 2 Ti)": [-1.04, -0.64]}}, "dipole_of_the_free_adsorbate_debye": 1.52, "shift_of_the_vacuum_level_on_adsorption_eV": 0.07, "moments_muB": {"free_adsorbate": 2.0, "clean_slab": 0.0, "slab_with_the_adsorbate": 0.0, "of_which_on_the_adsorbate_by_hirshfeld": 0.0}, "vibrations": {"about": "Harmonic and unscaled. The slab is fixed but for atoms bonded to the adsorbate (unless 6.5 or more times as heavy as their partner), so some modes are partly the slab's. The zero-point change is with all of it fixed. The adsorbed list has only modes with over 12% of their kinetic energy on the adsorbate. Modes against the surface are rough, and those under 100 cm⁻¹ aren't listed.", "free_per_cm": [3262], "adsorbed_per_cm": [3384, 1401, 1033, 777, 535, 374, 289, 277, 233, 206], "change_of_zero_point_energy_on_adsorption_eV": 0.24}, "structure": {"about": "In Å, from the slab's nearest atom, with z along the outward normal.", "cell_ang": [[11.325, 0.0, 0.0], [0.0, 10.247, 0.0], [0.0, 0.0, 30.0]], "adsorbate": ["N 0.78 0.98 -0.61", "H 1.74 0.92 -0.27"], "nearest_atoms_of_the_slab": ["O 0.00 0.00 0.00", "Ti 0.36 2.00 -2.30", "Ti 0.31 -0.86 -1.61", "O 4.05 0.79 -0.83", "O 2.23 2.37 -2.26", "O 2.23 -1.33 -1.48", "O 0.20 0.22 -3.12", "O -1.52 2.30 -2.12", "O 0.34 3.89 -1.58", "Ti 4.12 1.96 -2.25", "Ti 4.11 -0.83 -1.71", "O -1.63 -1.36 -1.55", "Ti 2.23 4.34 -1.73", "O 4.14 0.13 -3.21"]}}, "orbital_levels_from_the_vacuum_eV": {"about": "A thin slab's edges differ from a thick crystal's, and may be those of either face. An empty level within 1.2 eV of the vacuum is left out.", "r²SCAN+rVV10": {"clean_slab_over_the_whole_zone": {"highest_filled": -7.73, "lowest_empty": -4.96}, "free_adsorbate": {"highest_filled": -8.48, "lowest_empty": -3.37}, "clean_slab_on_the_mesh": {"highest_filled": -7.85, "lowest_empty": -4.96}, "with_the_adsorbate_on_the_mesh": {"highest_filled": -6.75, "lowest_empty": -5.04, "shares_of_those_on_the_adsorbate": [0.41, 0.0]}}, "HSE06": {"clean_slab_over_the_whole_zone": {"highest_filled": -8.46, "lowest_empty": -4.55}, "free_adsorbate": {"highest_filled": -9.35, "lowest_empty": -2.98}, "clean_slab_on_the_mesh": {"highest_filled": -8.58, "lowest_empty": -4.55}, "with_the_adsorbate_on_the_mesh": {"highest_filled": -7.4, "lowest_empty": -4.65, "shares_of_those_on_the_adsorbate": [0.42, 0.0]}}}, "runs_below": "They are those on the slab with its adsorbate, and any that ran out of memory. The references' had like inputs, and are left out with their warnings. The first steps were stopped after six on purpose, which the DFT code can call a failure.", "run_times": ["search for poses with the learned potential PET-MAD-S 1.6.0 and D3 (146 atoms): 751 s on 16 vCPUs (AMD EPYC).", "r²SCAN+rVV10 first steps from several poses in the DFT code, 5 runs (146 atoms): 457 to 842 s each on 8 vCPUs (AMD EPYC, Intel Xeon).", "r²SCAN+rVV10 relaxation, 2 runs (146 atoms): 51 to 79 s each on 8 vCPUs (AMD EPYC).", "r²SCAN+rVV10 forces at displaced structures, for vibrations, in the DFT code (146 atoms): 834 s on 8 vCPUs (AMD EPYC).", "r²SCAN+rVV10 single point (146 atoms): 261 s on 8 vCPUs (AMD EPYC).", "rev-vdW-DF2 and RPBE single points (146 atoms): 39 s on 8 vCPUs (AMD EPYC).", "HSE06 single point (146 atoms): 1,129 s on 8 vCPUs (Intel Xeon).", "run in the DFT code that needed more memory: 701 s on 8 vCPUs (AMD EPYC).", "ωB97M-V single point (146 atoms): 2,013 s on 16 vCPUs (Intel Xeon)."]}